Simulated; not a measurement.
{"formula": "TlBaScF6", "space_group": "P312", "property": "spin–orbit splittings at the band edges", "method": {"name": "r²SCAN with spin–orbit coupling", "program": "dft", "known_error": "In our tests on 11 semiconductors with no atom heavier than tellurium, r²SCAN's split-off energies were typically 5% under the measured ones (in Carrier and Wei, arXiv:cond-mat/0403409), while its gaps are usually too narrow, and its spin splittings have had only one test against measurement (Sakano et al., arXiv:1205.3005)."}, "notes": ["The bands, and so the gap, were made self-consistent with spin–orbit coupling, with no atom moved.", "Coordinates of k are in the reciprocal axes of the conventional cell.", "The remaining notes are on the crystal's structure and ground state.", "The gap of a halide in r²SCAN is typically 25 to 35% too narrow, by our tests.", "With spin–orbit coupling a gap in r²SCAN is usually too narrow, so it needn't be nearer the real one than the gap without."], "structure": {"cell": {"a": 6.236, "c": 5.212}, "sites": [["Tl", "1a", 0, 0, 0], ["Ba", "1d", "1/3", "2/3", 0.5], ["Sc", "1e", "2/3", "1/3", 0], ["F", "6l", 0.4142, 0.0516, 0.7788]], "relaxed_in": "r²SCAN", "starting_structure": "a calculated one from the Alexandria database"}, "values": {"r²SCAN_gap_without_the_coupling_eV": 4.82, "r²SCAN_gap_with_the_coupling_eV": 4.63, "valence_top_at": "near k = (0.67, −0.33, 0.42)", "conduction_bottom_at": "near k = (0.03, 0, 0.5)", "valence_spin_splitting_meV": 3, "conduction_spin_splitting_meV": 8, "conduction_spin_splitting_coefficient_α_eV_Å": 0.11}, "ground_state": {"method": "r²SCAN", "program": "dft", "energy_above_hull_meV_per_atom": 98, "magnetic_order": "none"}, "notes_on_the_results": {"notes": ["Without the coupling, neither edge is a threefold level that lies clear of the other bands, so no split-off energy is given.", "Spins at the valence edge: the band's two branches lie 3.4 meV apart. The edge is a valley away from the k-points at which time reversal makes them meet, so it has no linear coefficient.", "Spins at the conduction edge: the band's two branches lie 8.1 meV apart. The edge lies 0.036 Å⁻¹ from A, where time reversal makes them meet, and 2.0 meV lower than the band there. Near A they part by 2αk, with a linear coefficient α of 0.11 eV Å across [0 0 1] and next to nothing along it. The spins point towards the point or away from it, in a radial pattern. Their component along any one axis makes up at most 50% of their squared length, with each direction of k weighted by its splitting squared. Rashba's pattern makes up 0% of the spins' squared length, with the same weights."]}, "run_times": {"this_property": ["r²SCAN+SOC single point with band energies (9 atoms, 80 k-points, with a search for the band edges over many further k-points): 21 s on 16 vCPUs (Intel Xeon)."]}}